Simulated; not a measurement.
{"formula": "LiSrIrH6", "space_group": "F-43m", "property": "spin–orbit splittings at the band edges", "method": {"name": "r²SCAN with spin–orbit coupling", "program": "dft", "known_error": "In our tests on 11 semiconductors with no atom heavier than tellurium, r²SCAN's split-off energies were typically 5% under the measured ones (in Carrier and Wei, arXiv:cond-mat/0403409), while its gaps are usually too narrow, and its spin splittings have had only one test against measurement (Sakano et al., arXiv:1205.3005)."}, "notes": ["The bands, and so the gap, were made self-consistent with spin–orbit coupling, with no atom moved.", "Coordinates of k are in the reciprocal axes of the conventional cell.", "The remaining notes are on the crystal's structure and ground state.", "The gap in r²SCAN is typically 20 to 30% too narrow, by our tests.", "With spin–orbit coupling a gap in r²SCAN is usually too narrow, so it needn't be nearer the real one than the gap without."], "structure": {"cell": {"a": 7.313}, "sites": [["Li", "4a", 0, 0, 0], ["Sr", "4b", 0.5, 0.5, 0.5], ["Ir", "4c", 0.25, 0.25, 0.25], ["H", "24g", 0.0219, 0.25, 0.25]], "relaxed_in": "r²SCAN", "starting_structure": "a calculated one, made by putting other elements into a structure from the Materials Project or the Crystallography Open Database and relaxing it with the learned potential PET-OMat"}, "values": {"r²SCAN_gap_without_the_coupling_eV": 3.79, "r²SCAN_gap_with_the_coupling_eV": 3.49, "valence_top_at": "near k = (0.83, 0.58, 0)", "conduction_bottom_at": "near k = (1, 0.02, 0)", "valence_split_off_energy_eV": 0.56, "valence_spin_splitting_meV": 16, "conduction_spin_splitting_meV": 5, "conduction_spin_splitting_coefficient_α_eV_Å": 0.14}, "ground_state": {"method": "r²SCAN", "program": "dft", "energy_above_hull_meV_per_atom": 0, "magnetic_order": "none"}, "notes_on_the_results": {"notes": ["Without the coupling, the valence edge at W has three levels within 121 meV. With it, the second pair of levels there lies 508 meV lower than the first, and the third 594 meV lower. That fits one threefold level which the crystal field has split, with a split-off energy of 564 meV, though the levels' orbitals weren't examined. The coupling has the reverse of its sign in p orbitals, so papers often give this energy a minus sign.", "Without the coupling, the conduction edge isn't a threefold level that lies clear of the other bands, so it gets no split-off energy.", "Spins at the valence edge: the band's two branches lie 16 meV apart. The edge is a valley away from the k-points at which time reversal makes them meet, so it has no linear coefficient.", "Spins at the conduction edge: the band's two branches lie 5.0 meV apart. The edge lies 0.018 Å⁻¹ from X, where time reversal makes them meet, and under 1 meV lower than the band there. Near X they part by 2αk, with a linear coefficient α of 0.14 eV Å across [1 0 0] and next to nothing along it. The spins turn the opposite way to k as k goes round the point, in Dresselhaus's pattern. Their component along any one axis makes up at most 50% of their squared length, with each direction of k weighted by its splitting squared. The points that are equivalent to it, or nearly, have other axes, and over them all the share is 33%. Rashba's pattern makes up 0% of the spins' squared length, with the same weights."]}, "run_times": {"this_property": ["r²SCAN+SOC single point with band energies (9 atoms, 5×5×5 k-mesh, with a search for the band edges over many further k-points): 6 s on 16 vCPUs (AMD EPYC)."]}}